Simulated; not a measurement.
{"formula": "Sr6TeSe3S2", "space_group": "C2/m", "property": "phonon spectrum", "method": {"name": "harmonic phonons by finite displacements in r²SCAN+rVV10", "program": "The DFT code for the forces and phonopy 4.13 for the interpolation, with our own scripts for the force constants and sums", "known_error": "In our tests of r²SCAN on insulators without moments, the highest optical frequency at Γ, without any longitudinal shift, was typically 1.3% from the measured one (91 crystals) and the entropy at 298 K 1.2% (62), with nine in ten within about 6 and 4%, but one soft polar mode was 30% too low."}, "notes": ["The force constants are from frozen waves at 6 distinct wavevectors, on a superlattice that is at least 8 Å across.", "The LO–TO splitting is from Born charges and ε∞ found by perturbation theory with r²SCAN.", "The optical frequencies at Γ are without the shift of the longitudinal modes.", "On a superlattice under 10 Å across the displacements may be off by 5% or more, since it has few of the long waves on which they rest.", "The sums over the modes are given whether or not the crystal survives to each temperature, and leave out anharmonicity and thermal expansion.", "An instability between the calculated wavevectors could be missed, as could a weak one to a uniform strain.", "The Debye temperature is that of a Debye spectrum with the same mean frequency, and can lie far from the usual one, which rests on the sound waves.", "The dispersion's lines are in the reciprocal axes of the conventional cell, and run from Γ up to the wave that doubles the primitive cell. A point with * is interpolated, which is least sure for the lowest branches, and can make a real mode imaginary. At ζ = 0 the longitudinal modes have their shift for that direction. On a superlattice under 10 Å across, a low mode with * can be off by half or more, as one was in our test of HfVGe.", "Wavevectors q are in the reciprocal axes of the conventional cell.", "The values leave out spin–orbit coupling.", "The remaining notes are on the crystal's structure and ground state.", "The gap in r²SCAN+rVV10 is typically 20 to 30% too narrow, by our tests.", "With spin–orbit coupling a gap in r²SCAN+rVV10 is usually too narrow, so it needn't be nearer the real one than the gap without."], "structure": {"cell": {"a": 19.232, "b": 4.412, "c": 8.846, "beta": 103.22}, "sites": [["Sr", "4i", 0.1696, 0, 0.5786], ["Sr", "4i", 0.1718, 0, 0.0929], ["Sr", "4i", 0.4969, 0, 0.736], ["Te", "2a", 0, 0, 0], ["Se", "2c", 0, 0, 0.5], ["Se", "4i", 0.3346, 0, 0.1693], ["S", "4i", 0.3317, 0, 0.663]], "relaxed_in": "r²SCAN+rVV10", "starting_structure": "a calculated one from the Alexandria database"}, "values": {"has_imaginary_modes": false, "highest_frequency_cm-1": 245, "optical_frequencies_at_gamma_cm-1": [56, 56, 66, 67, 78, 82, 90, 91, 103, 115, 117, 118, 118, 120, 125, 128, 129, 131, 137, 138, 140, 150, 156, 164, 166, 167, 167, 171, 174, 189, 195, 202, 212], "highest_longitudinal_frequency_at_gamma_cm-1": 245, "frequencies_at_zone_boundary_cm-1": {"q = (1, 0, 0)": [36, 36, 38, 38, 69, 71, 75, 81, 81, 86, 90, 91, 103, 109, 116, 118, 120, 122, 124, 128, 129, 137, 145, 149, 158, 161, 166, 166, 168, 169, 170, 176, 194, 202, 216, 239], "q = (0, 0, 1/2)": [44, 48, 56, 61, 71, 74, 77, 82, 84, 87, 88, 91, 95, 102, 114, 114, 121, 122, 122, 126, 132, 133, 144, 148, 157, 161, 161, 164, 168, 170, 171, 176, 199, 209, 220, 237], "q = (1, 0, 1/2)": [58, 62, 65, 65, 69, 76, 77, 77, 84, 84, 90, 93, 97, 105, 106, 111, 111, 121, 121, 122, 124, 127, 144, 151, 156, 161, 163, 164, 168, 168, 170, 189, 198, 202, 228, 240], "q = (1/2, 1/2, 0)": [65, 67, 74, 82, 83, 86, 89, 91, 94, 95, 101, 106, 107, 111, 119, 120, 122, 124, 127, 128, 133, 133, 140, 146, 152, 154, 165, 171, 174, 174, 178, 179, 187, 189, 208, 214], "q = (1/2, 1/2, 1/2)": [67, 78, 80, 81, 82, 85, 89, 90, 96, 100, 101, 106, 107, 116, 118, 120, 122, 122, 127, 130, 135, 137, 144, 144, 152, 157, 163, 167, 168, 171, 177, 178, 187, 190, 209, 210]}, "dispersion_cm-1": {"(ζ, 0, 0)": {"ζ = 0": [0, 0, 0, 56, 56, 66, 67, 79, 82, 90, 91, 103, 115, 117, 118, 120, 124, 125, 128, 131, 133, 138, 139, 142, 150, 156, 165, 165, 167, 171, 174, 176, 195, 196, 212, 244], "ζ = 1/2*": [20, 20, 44, 50, 50, 68, 69, 76, 85, 90, 91, 100, 113, 115, 116, 118, 121, 121, 125, 127, 132, 134, 142, 151, 154, 159, 166, 166, 167, 169, 170, 177, 194, 201, 213, 242], "ζ = 1": [36, 36, 38, 38, 69, 71, 75, 81, 81, 86, 90, 91, 103, 109, 116, 118, 120, 122, 124, 128, 129, 137, 145, 149, 158, 161, 166, 166, 168, 169, 170, 176, 194, 202, 216, 239]}, "(0, ζ, 0)": {"ζ = 0": [0, 0, 0, 56, 56, 66, 67, 78, 82, 91, 91, 103, 115, 118, 118, 119, 125, 126, 128, 129, 131, 137, 138, 140, 150, 156, 164, 166, 167, 171, 174, 189, 195, 202, 212, 231], "ζ = 1/2*": [68, 70, 70, 82, 84, 85, 88, 89, 92, 92, 101, 106, 107, 118, 119, 121, 123, 123, 127, 128, 130, 135, 137, 144, 153, 157, 165, 171, 172, 174, 178, 179, 187, 189, 209, 213], "ζ = 1": [36, 36, 38, 38, 69, 71, 75, 81, 81, 86, 90, 91, 103, 109, 116, 118, 120, 122, 124, 128, 129, 137, 145, 149, 158, 161, 166, 166, 168, 169, 170, 176, 194, 202, 216, 239]}, "(0, 0, ζ)": {"ζ = 0": [0, 0, 0, 56, 56, 66, 67, 78, 82, 90, 91, 103, 115, 117, 118, 120, 120, 125, 128, 129, 135, 138, 139, 147, 150, 156, 165, 167, 167, 171, 174, 175, 195, 199, 212, 240], "ζ = 1/4*": [23, 31, 42, 62, 65, 69, 69, 77, 80, 89, 90, 102, 104, 111, 114, 119, 122, 123, 127, 130, 132, 137, 143, 144, 154, 161, 164, 164, 167, 170, 172, 175, 197, 205, 215, 238], "ζ = 1/2": [44, 48, 56, 61, 71, 74, 77, 82, 84, 87, 88, 91, 95, 102, 114, 114, 121, 122, 122, 126, 132, 133, 144, 148, 157, 161, 161, 164, 168, 170, 171, 176, 199, 209, 220, 237]}}, "density_of_states": {"bin_width_cm-1": 20, "percent_of_modes": [0, 1, 3, 11, 16, 13, 18, 10, 15, 7, 5, 2, 0]}, "mean_frequency_cm-1": 128, "mean_frequency_by_element_cm-1": {"Sr": 116, "Te": 106, "Se": 122, "S": 183}, "debye_temperature_of_the_mean_frequency_K": 246, "widest_gap_cm-1": 0, "zero_point_energy_meV_per_atom": 23.8, "vibrational_free_energy_meV_per_atom": {"50 K": 23, "100 K": 18, "200 K": -6, "298 K": -41, "600 K": -193, "1000 K": -455}, "vibrational_entropy_J_per_K_mol_atoms": {"50 K": 4.8, "100 K": 14.9, "200 K": 29.7, "298 K": 39.1, "600 K": 56.2, "1000 K": 68.9}, "isochoric_heat_capacity_J_per_K_mol_atoms": {"50 K": 10.0, "100 K": 18.7, "200 K": 23.1, "298 K": 24.1, "600 K": 24.7, "1000 K": 24.9}, "isochoric_specific_heat_at_298_K_J_per_g_K": 0.303, "mean_on_site_force_constant_N_per_m": {"Sr": 77, "Te": 95, "Se": 75, "S": 66}, "rms_displacement_along_one_axis_at_298_K_Å": {"Sr": 0.098, "Te": 0.092, "Se": 0.096, "S": 0.099}, "rms_displacement_along_one_axis_at_0_K_Å": {"Sr": 0.043, "Te": 0.038, "Se": 0.044, "S": 0.056}, "rms_displacement_by_axis_at_298_K_Å": {"Sr": {"a": 0.098, "b": 0.097, "c": 0.098}, "Te": {"a": 0.093, "b": 0.092, "c": 0.09}, "Se": {"a": 0.096, "b": 0.096, "c": 0.096}, "S": {"a": 0.097, "b": 0.099, "c": 0.1}}}, "ground_state": {"method": "r²SCAN+rVV10", "program": "dft", "energy_above_hull_meV_per_atom": 30, "magnetic_order": "none"}, "notes_on_the_results": {"notes": ["The zone's boundary is listed only where a wave doubles the cell. The softest mode there has 47% of its kinetic energy on Sr, 30% on Te and 21% on Se.", "The spectrum has no gap wider than 6 cm⁻¹."]}, "run_times": {"this_property": ["r²SCAN+rVV10 single point (12 atoms, 80 k-points): 25 s on 4 vCPUs (AMD EPYC).", "r²SCAN+rVV10 single point, 105 runs: from 9 s (12 atoms, 80 k-points) to 38 s (24 atoms, 40 k-points) on 16 vCPUs, summing to 38 min.", "r²SCAN DFPT permittivity and Born charges with their ground state (12 atoms, 36 k-points, further k-points of its own for the field's response): 50 s on 16 vCPUs (AMD EPYC).", "phonopy, phonon spectrum and thermal properties from given force constants (12 atoms): 4 s on 4 vCPUs (AMD EPYC).", "phonopy, phonon density of states from given force constants (12 atoms): 3 s on 4 vCPUs (AMD EPYC).", "phonopy, phonon dispersion from given force constants (12 atoms): 2 s on 4 vCPUs (AMD EPYC).", "Together these used 10 vCPU-hours."]}}